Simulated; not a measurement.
{"fragment": "RuH2(PF3)3", "formula": "RuP3H2F9", "face": "RuAl(100)", "about": "Part of a network of reactions for the thermal atomic layer deposition of RuAl on itself. The slab was cut from the crystal at rev-vdW-DF2's lattice (a = 2.993 Å), and is 8.8 Å thick, with its lowest 57% of atoms held and Al outermost. In rev-vdW-DF2 it had the lowest surface energy of 8 endings of 5 low-index faces that aren't polar, each in its smallest cell, at chemical potentials midway between those of the film's equilibria with its two neighbouring solids. In rev-vdW-DF2's tests of this slab with Cl, CO and an adatom, a finer k-mesh than the energies' moved an energy of adsorption by up to 0.02 eV (0.9%), a wider cell (where the site was the same) by 0.02 eV (0.9%), and more held layers by 0.02 eV (1.2%), where the percentages are of those energies' mean size.", "method": "Plane-wave PAW DFT. rev-vdW-DF2 made the structures and vibrations, from starts that learned potentials proposed, and r²SCAN+rVV10, optB88-vdW and RPBE are single points on those structures. optB88-vdW is close kin to rev-vdW-DF2, so their agreement shows little, and RPBE has no dispersion, so it binds large fragments too weakly. A star marks what is adsorbed. Each fragment is alone in its cell on a clean face, where a film that grows is crowded and rough. Energies are electronic, with no zero-point energy unless they say so. The slab is Al72Ru54, with its lowest 72 atoms held, in a cell of 1.61 nm² by 27.5 Å, with a dipole correction. Its k-mesh is 2×2 shifted for structures and 3×3 for energies, which are extrapolated from a Gaussian smearing of 0.2 eV. Each energy had a search for lower electronic states. rev-vdW-DF2's also tested for a magnet, and the other methods have spin only where it found one. Free molecules and solids were relaxed in rev-vdW-DF2 too, in cells and meshes of their own, and each method has one cutoff for them and the slab. Atoms count as bonded within 1.22 times the sum of their covalent radii plus 0.1 Å, and hollows of different stacking aren't told apart. Wavenumbers are with the slab held still, so by the reduced mass the stretch of a bond to one of its atoms is too low, by up to about half where that atom is much the lighter.", "search": "The learned potential PET-MAD relaxed 112 starts, which were made by docking it at random sites. It then tried 96 changes to the lowest. Another learned potential relaxed 144 more starts. DFT relaxed 4 of the proposed structures.", "known_errors": ["Against 9 binding energies of H, O and small molecules on Ru, Rh and Ir, derived from measurements, the mean absolute error was 0.33 eV (29% of the mean size) in rev-vdW-DF2, 0.49 (43%) in r²SCAN+rVV10, 0.33 (29%) in optB88-vdW and 0.29 (25%) in RPBE. In rev-vdW-DF2, all of them were too strong. RPBE's error is mostly that of NH₃ and two alkanes, which it binds too weakly or not at all. In rev-vdW-DF2, 7 differences between them of over 0.2 eV (0.61 on average) were 25% off, and 100% had the right sign. So rev-vdW-DF2 missed our pass mark (0.2 eV and 25%, with differences under 50% off and 85% right in sign). Trends between faces are barely tested. No measured case had a halogen, a precursor or a large ligand, or was on Mo or a compound.", "In all 26 whole reactions that were checked against tabulated enthalpies (of metal halides, carbonyls and RuO₄), all four methods put the way from the gaseous precursor to the film too far uphill, by a mean 1.6 to 1.9 eV a molecule (47% to 57% of the mean size). Their spread doesn't show this error, and how it's shared among the steps is unknown.", "A random 75 early fragments were searched again, about three times as hard and from another seed. In rev-vdW-DF2 that found a state over 0.1 eV lower (3% of a mean formation energy) in 6 of them, by at most 0.8 eV. The larger ones among them had had about 50 to 65 starts on PET-MAD, where later ones have 112."], "first_starts_that_became_something_else_on_PET-MAD": {"RuH2(PF2)2(PF3)* + 2 F*": 24, "RuH2(PF2)(PF3)2* + F*": 15, "RuH2(PF2)(PF)(PF3)* + 3 F*": 11, "RuH2(PF)(PF3)2* + 2 F*": 3, "others": 33}, "formation_energy_eV": {"reaction": "Ru(solid) + 9 HF(g) + 3 PH3(g) → RuH2(PF3)3* + 8 H2(g)", "rev-vdW-DF2": -7.49, "r²SCAN+rVV10": -8.2, "optB88-vdW": -8.08, "RPBE": -5.12, "range": "3.08 eV, 43% of their mean size (0.71 eV without RPBE)", "signs": "agree"}, "in_rev-vdW-DF2": {"bonded": "Ru to 1 Al; H to 1 Al (×2)", "bonds_to_the_slab_Å": {"Ru1–Al(s)": [2.69], "H14–Al(s)": [1.86], "H15–Al(s)": [1.86]}, "own_bonds_Å": {"Ru1–P3": 2.25, "F2–P3": 1.59, "P3–F4": 1.59, "P3–F5": 1.58, "Ru1–P7": 2.19, "F6–P7": 1.61, "P7–F8": 1.59, "P7–F9": 1.58, "Ru1–P11": 2.19, "F10–P11": 1.61, "P11–F12": 1.58, "P11–F13": 1.59, "Ru1–H14": 1.76, "Ru1–H15": 1.76}, "bader_charge_e": -1.6, "bader_charges_e": {"Ru1": -0.24, "F2": -0.8, "P3": 2.35, "F4": -0.8, "F5": -0.79, "F6": -0.83, "P7": 2.29, "F8": -0.82, "F9": -0.79, "F10": -0.83, "P11": 2.29, "F12": -0.79, "F13": -0.82}, "work_function_eV": {"clean": 3.39, "with_it": 4.24}, "largest_move_of_a_slab_atom_Å": 0.18, "wavenumbers_cm-1": "14 23 24 31 43 44 50 51 60 61 75 96 181 181 199 200 207 220 275 289 299 335 340 346 359 368 378 472 485 501 571 612 719 739 773 777 796 799 802 809 856 881 910 1401 1471", "poses_and_their_eV_above_it_on_the_structures_mesh": [["Ru to 1 Al; H to 1 Al (×2)", 0.0], ["Ru to 2 Al; H to 1 Al (×2)", 0.07], ["Ru to 2 Al; F to 1 Al; H to 1 Al; H to 1 Ru", 0.19]], "structure_Å": "Ru1 0.00 0.00 2.57; F2 1.13 -2.63 4.31; P3 -0.01 -1.52 4.23; F4 -1.25 -2.51 4.40; F5 0.07 -1.05 5.73; F6 -1.73 2.85 2.76; P7 -1.60 1.33 3.25; F8 -3.13 0.95 3.02; F9 -1.72 1.68 4.79; F10 1.73 2.85 2.76; P11 1.60 1.32 3.26; F12 1.72 1.67 4.80; F13 3.13 0.95 3.02; H14 1.31 -0.94 1.85; H15 -1.31 -0.94 1.85; Al(s) 0.00 1.20 0.16; Al(s) 2.00 -0.84 0.13; Al(s) -2.00 -0.84 0.13"}, "run_times": ["a search for a fragment's poses with the learned potential PET-MAD (141 atoms): 1,278 s on 16 vCPUs (Intel Xeon).", "relaxations with a learned potential, and not DFT (141 atoms): 39 s on one shared H100.", "rev-vdW-DF2 relaxation of a slab, 5 runs (126 to 141 atoms): 84 to 2,325 s each on 16 vCPUs (AMD EPYC, Intel Xeon).", "rev-vdW-DF2 single point on a slab, with a search for lower electronic states, 4 runs (126 to 141 atoms): 52 to 977 s each on 16 vCPUs (AMD EPYC, Intel Xeon).", "r²SCAN+rVV10 single point on a slab, with a search for lower electronic states, 2 runs (126 to 141 atoms): 245 to 325 s each on 16 vCPUs (AMD EPYC).", "optB88-vdW single point on a slab, with a search for lower electronic states, 2 runs (126 to 141 atoms): 91 to 135 s each on 16 vCPUs (AMD EPYC).", "RPBE single point on a slab, with a search for lower electronic states, 2 runs (126 to 141 atoms): 63 to 75 s each on 16 vCPUs (AMD EPYC).", "rev-vdW-DF2 force constants of an adsorbate by finite differences in the DFT code, 3 runs (141 atoms): 803 to 1,244 s each on 16 vCPUs (AMD EPYC, Intel Xeon)."]}